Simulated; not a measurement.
{"formula": "SrBiS2F", "space_group": "P4/nmm", "property": "point defect", "of": {"defect": "N on S's site", "site": ["S", "2c", 0.25, 0.25, 0.3891]}, "method": {"name": "r²SCAN+rVV10 supercell at one k-point, searched from several starting structures in PBEsol, corrected for its size, and set against HSE06's band edges", "program": "VASP 6.6.1, with our DFT code for the band edges and the permittivity, and pydefect 0.10.1 for the correction", "known_error": "Twenty-four acceptors' levels were 0.26 eV from measured ones on average, and mostly too deep; formation energies were 0.5 eV off for Schottky and Frenkel pairs, nearly all in halides, and a like calculation of neutral oxygen vacancies was 0.8 eV off."}, "notes": ["Only the nearest neighbours are listed, so longer bonds may be left out.", "The remaining notes are on the crystal's structure and ground state.", "The ground state's two gaps alone don't show whether spin–orbit coupling has inverted the bands.", "Without spin–orbit coupling, the gap in r²SCAN+rVV10 of a compound of Pb, Bi or Po can be far wider than the real one, as it is in PbTe and Bi₂Te₃.", "With spin–orbit coupling a gap in r²SCAN+rVV10 is usually too narrow, unless the bands are inverted, so it needn't be nearer the real one than the gap without."], "caution": "Some of these results are doubtful; see the notes after them.", "values": {"stable_charges": null, "transition_levels": null, "formation_energy_with_fermi_level_at_valence_band_top_eV": null, "formation_energy_with_fermi_level_in_mid_gap_eV": null}, "structure": {"origin_choice": 2, "cell": {"a": 4.03, "c": 13.905}, "sites": [["Sr", "2c", 0.25, 0.25, 0.1031], ["Bi", "2c", 0.25, 0.25, 0.6315], ["S", "2c", 0.25, 0.25, 0.3891], ["S", "2c", 0.25, 0.25, 0.81], ["F", "2a", 0.75, 0.25, 0]], "relaxed_in": "r²SCAN+rVV10", "starting_structure": "a measured one from the Crystallography Open Database"}, "ground_state": {"method": "r²SCAN+rVV10", "program": "our DFT code", "energy_above_hull_meV_per_atom": 0, "magnetic_order": "none"}, "notes_on_the_results": {"notes": ["By its imaginary polar vibration the perfect crystal would distort at 0 K, and these numbers are for the undistorted form.", "Charges from +1 to −1 were calculated, in a supercell of 80 atoms whose images lie 11.4 Å apart. There, at one mean-value k-point, away from Γ, VASP relaxed twelve defect structures with PBEsol, and then, with r²SCAN+rVV10, the best at each charge that the defect held. A relaxation stops, often at its first step in the second functional, once it is predicted to gain under 4 meV more in the first or 8 meV in the second, and that gain is counted. One that runs out of steps may have up to 50 meV left. The size correction (after Kumagai and Oba) uses a static permittivity taken as 15 to over 200 by axis. In our DFT code's perturbation theory with r²SCAN a polar vibration is imaginary, at 76i cm⁻¹, so the crystal has no static permittivity of its own, and that vibration is taken as real and very soft. Of two sites it is on the one that is lowest at a charge of −1, by 0.44 eV in PBEsol. Its other charges were started only there, and on another site its levels may differ.", "The band edges are HSE06's, by our DFT code, 1.2 eV apart. Aligned by the mean electrostatic potential, HSE06's valence-band top lies 0.19 eV below r²SCAN+rVV10's, and its conduction-band bottom 0.04 eV above r²SCAN+rVV10's, whose gap is 1.00 eV with the supercell's settings. These values leave out spin–orbit coupling, which narrows the ground state's gap by 0.51 eV. Unless it is said below, a deep level stays put while those edges move, so its depth changes by that edge's shift.", "The defect's levels aren't settled, since at a charge of +1 a run didn't finish or didn't settle.", "The study goes on without counting those runs of the defect, so none of the numbers below is settled. As the Fermi level rises through the gap, the defect's charge goes from 0 to −1. (0/−1) lies 0.39 eV above the valence-band top and 0.84 eV below the conduction-band bottom. A missing state could only deepen the acceptor level.", "At a charge of −1, it has 5 Bi at 2.23 to 3.35 Å, where S had 5 Bi at 2.86 to 3.37 Å, and lies 0.3 Å off the site. At a charge of 0, with one unpaired electron and 75% of the atoms' spin on one N, it has 2 Bi at 2.29 Å, where S had 5 Bi at 2.86 to 3.37 Å (of which 3 Bi are now 3.17 to 3.77 Å away), and lies 0.6 Å off the site.", "Formation energy, not settled: 3.18 eV with the Fermi level in mid-gap (3.40 eV at the valence-band top and 2.57 eV at the conduction-band bottom), under the conditions of growth that favour the defect most, with chemical potentials, counted from the elements at 0 K, of −1.03 eV for N and −0.81 eV for S, in equilibrium with elemental Bi, N₂ gas at 1000 K and 1 bar, solid SrF₂ from the Materials Project and solid SrS from the Materials Project.", "At a charge of 0 the defect can capture an electron from the conduction-band bottom, which frees 0.84 eV. Its luminescence isn't settled, since its levels aren't, so these numbers are only for information. The atoms then move, by 4.8 amu^½ Å in mass-weighted distance, and give 0.59 eV to phonons, so the emission peaks at 0.25 eV. Of that relaxation, 0.14 eV is the correction for the cell's size, mostly for the ions' polarisation beyond it. The motion and its forces are only those within the cell. By the forces that set off that motion, the phonons' mean energy is 24 meV, and so the Huang–Rhys factor is 24. That makes the band 0.28 eV wide at half its height in the cold, and 0.42 eV at 300 K. The two states' parabolas cross 0.03 eV up, which is the classical barrier to capture without light. Any error in HSE06's gap passes into these energies.", "At a charge of +1 at least one starting structure didn't settle, or rearranged the whole cell, and is left out."]}, "run_times": {"this_property": ["Our DFT code, r²SCAN single point, 2 runs (10 atoms): 7 s (36 k-points) and 11 s (243 k-points) on 4 vCPUs (AMD EPYC).", "Our DFT code, r²SCAN single point with band energies, 6 runs (10 atoms): from 6 s (36 k-points, bands at 8 k-points) to 10 s (147 k-points, bands at 4 k-points) on 4 vCPUs (AMD EPYC), summing to 48 s.", "Our DFT code, HSE06 single point with band energies (10 atoms, 98 k-points, bands at 1 k-point): 52 s on 16 vCPUs (AMD EPYC).", "Our DFT code, r²SCAN DFPT Γ-point phonons, permittivity and Born charges with their ground state (10 atoms, 128 k-points, 2,000-point k-mesh for the density and further k-points of its own for the field's response): 80 s on 16 vCPUs (AMD EPYC).", "pydefect, finite-size charge corrections, 21 runs: 3 to 8 s each on 4 vCPUs, summing to 93 s.", "Its runs, timed or not, include those on the perfect crystal, and any on an element, but not those behind its hull of competing phases."]}}